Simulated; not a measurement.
{"compound": "Sr(C9H10BN6)2", "formula": "C18H20B2N12Sr", "g_per_mol": 513.7, "ligands_with_charges_guessed_from_their_bond_lengths": {"C9H10BN6": "c1cnn([BH-](n2cccn2)n2cccn2)c1, bound by 3 N"}, "crystal": "The start is a measured structure (at 100 K, Saly et al., 2009, doi:10.1021/ic900342j; COD 4338624). As it's used here, it's in P2_1/c and is made of molecules, with 4 C18H20B2N12Sr in a primitive cell.", "method": "Plane-wave PAW DFT in VASP 6.6.1, at 520 eV, without spin–orbit coupling. rev-vdW-DF2 relaxed the crystal, with its cell and in its starting symmetry unless a mode at Γ proved clearly unstable, and the free molecule. r²SCAN-D4, r²SCAN+rVV10 and, in all but the dearest crystals, PBE0-D4 are single points on those structures. The compound is taken to stay this crystal and to evaporate whole: melting, other crystal forms, the loss of a ligand and decomposition weren't calculated, so a value doesn't show that it can be sublimed. Each molecule is in a cube that keeps it over 9 Å from its images, with a dipole correction. The crystal's k-mesh is 2×2×1 for its energies, in a primitive cell of 11.7×13.4×14.9 Å, and repeats over at least 10.5 Å for its relaxation. PBE0's exact exchange is cut off at 7 Å in both phases. No larger or smaller molecule was tried in the vapour. Every method shares rev-vdW-DF2's harmonic vibrations. The crystal has no thermal expansion or disorder, which overstates the entropy of sublimation and the pressure. The gas is ideal, with one conformer and any mirror image. Above its melting point the real pressure is the liquid's, which is lower. The vibrations come from finite differences, of 0.007 Å in the gas and 0.007 Å in the crystal, in a cell of 212 atoms at one k-point, with Phonopy and no dipole–dipole correction. Imaginary modes count as real, and none as under 8 cm⁻¹.", "known_errors": ["In a check against measurements, rev-vdW-DF2 met our marks for enthalpies and temperatures, but missed our mark for changes between like compounds. They're mostly halides, carbonyls, cyclopentadienyls and β-diketonates, with no amide or alkoxide. Some vibrations, single points and gases' shapes were redone after its first scores.", "On 69 measured crystals the enthalpy's mean error was 13% in rev-vdW-DF2, 13% in r²SCAN-D4, 19% in r²SCAN+rVV10 and 11% in PBE0-D4, with biases of +8%, +3%, +17% and +3%. Part of that is the measurements', as two of one compound differ by 13% on average, in the 39 that have several. In rev-vdW-DF2 the change between 92 like pairs was off by 14 kJ/mol (81% of its mean size), with the right sign in 40 of the 53 changes of 10 kJ/mol or more.", "On 29, the kelvins at which a measured pressure is reached were off by 8%, 12%, 8% and 12%, in that order of methods, and the pressures by a mean 1.0, 1.6, 1.0 and 1.7 powers of ten. For the 16 metal-organics, hypothetical packings included, log10 of the calculated pressure over the measured one averaged +1.2, +1.9, +0.1 and +2.4, and 9 M(acac)3's entropies of sublimation were 12 to 20% too high, which r²SCAN+rVV10's high enthalpies offset.", "Hypothetical packings were off by 24% in 25 enthalpies and 15% in 6 temperatures, in rev-vdW-DF2. The worst temperature, ZrBr4's, was off by -44%.", "A second DFT program, our DFT code, repeated 44 early crystals' static energies on the same structures. It differed by a mean 1.5% in r²SCAN+rVV10, but was always lower in rev-vdW-DF2: by 4 to 7% for compounds with carbon, and by up to 18% for halides.", "In small crystals, 680 eV (six tested) or finer grids (five) moved the static energies by 0.6% at most. Another 3 Å on the least vacuum and the mesh's least repeat (eleven) moved them by up to 0.3%, or 2% in SbI3. A larger cell for the vibrations moved six crystals' entropies by up to 1.6%, and their lowest optical modes by up to 7%, but in 39 whose first cell had forces of over 0.04 eV/Å it moved the entropy by up to 6%, and in 17 of those a low mode by 10 to 58%. ", "For a random 30 early molecules of over 35 atoms, a longer search of the gas's shapes, from another seed, gained at most 0.6 kJ/mol (0.3% of the static energy). "], "spin": {"net_unpaired_electrons": "0", "about": "No other spin of the crystal's own molecule was calculated."}, "sublimation": [{"change": "Sr(C9H10BN6)2, crystal → Sr(C9H10BN6)2, gas", "static_energy_kJ_per_mol": {"rev-vdW-DF2": 160.3, "r²SCAN-D4": 155.9, "r²SCAN+rVV10": 170.8, "PBE0-D4": 157.9, "range": "14.9 kJ/mol, 9% of their mean size"}, "enthalpy_at_298_K_kJ_per_mol": {"rev-vdW-DF2": 155.3, "r²SCAN-D4": 150.9, "r²SCAN+rVV10": 165.9, "PBE0-D4": 152.9, "range": "15.0 kJ/mol, 10% of their mean size"}, "entropy_at_298_K_and_1_bar_J_per_mol_K": 272, "zero_point_change_kJ_per_mol": -4.8}], "vapour_pressure_over_the_crystal": {"°C": [25, 150, 200, 250], "log10_Pa": {"rev-vdW-DF2": [0.0], "r²SCAN-D4": [-7.2, 0.5, 2.5, 4.0], "r²SCAN+rVV10": [-9.9, -1.3, 0.8, 2.5], "PBE0-D4": [-7.6, 0.3, 2.3, 3.8]}, "K_at_which_it_is_133_Pa_(1_Torr)": {"rev-vdW-DF2": 477, "r²SCAN-D4": 463, "r²SCAN+rVV10": 510, "PBE0-D4": 469, "range": "47 K, 10% of their mean size"}}, "parts_of_the_first_static_energy_kJ_per_mol": {"parting_the_rigid_molecules_in_rev-vdW-DF2": 170.8, "their_relaxing_in_the_gas_in_rev-vdW-DF2": -10.6, "the_D4_term_of_r²SCAN-D4": 101.4, "the_D4_term_of_PBE0-D4": 167.1}, "in_rev-vdW-DF2": {"mean_bonds_Å": {"measured": {"Sr–N": 2.602}, "relaxed_crystal": {"Sr–N": 2.624}, "gas": {"Sr–N": 2.615}}, "crystal": {"density_g_per_cm3": 1.469, "short_contacts_between_molecules_Å": {"N···H": 2.54, "C···H": 2.67, "C···C": 3.38}, "lowest_optical_modes_at_Γ_cm-1": "1i 20 23 25 26 27 30 31 31 32 36 36", "space_group": "P2_1/c", "hall_symbol": "-P 2ybc", "cell_Å_and_degrees": [13.391, 14.855, 11.718, 90.0, 94.974, 90.0], "fractional_sites": "Sr 0.0000 0.0000 0.0000; Sr 0.5000 0.0000 0.0000; N 0.9849 0.1460 0.7664; N 0.8928 0.2095 0.9290; N 0.0845 0.2151 0.9423; N 0.9861 0.0557 0.7880; N 0.8786 0.1405 0.0033; N 0.1082 0.1461 0.0170; N 0.5605 0.9598 0.7186; N 0.3714 0.9689 0.7323; N 0.4706 0.8270 0.7993; N 0.5963 0.0102 0.8109; N 0.3616 0.0155 0.8311; N 0.5025 0.8381 0.9124; C 0.9646 0.0789 0.5964; C 0.7490 0.2389 0.0043; C 0.2277 0.2540 0.0417; C 0.9719 0.1615 0.6523; C 0.8155 0.2686 0.9278; C 0.1557 0.2804 0.9558; C 0.9743 0.0151 0.6852; C 0.7920 0.1587 0.0493; C 0.1944 0.1697 0.0772; C 0.7080 0.0142 0.6763; C 0.2323 0.0511 0.7014; C 0.4907 0.6890 0.8725; C 0.6267 0.9612 0.6371; C 0.2945 0.9895 0.6533; C 0.4629 0.7380 0.7738; C 0.6852 0.0431 0.7851; C 0.2778 0.0653 0.8124; C 0.5148 0.7549 0.9563; B 0.9869 0.2187 0.8611; B 0.4606 0.9063 0.7129; H 0.9530 0.0672 0.5049; H 0.6803 0.2711 0.0259; H 0.2938 0.2906 0.0752; H 0.9689 0.2300 0.6197; H 0.8139 0.3278 0.8730; H 0.1502 0.3409 0.9034; H 0.9742 0.9418 0.6807; H 0.7643 0.1129 0.1120; H 0.2289 0.1246 0.1427; H 0.9831 0.2914 0.8140; H 0.7741 0.0308 0.6330; H 0.1645 0.0819 0.6616; H 0.4920 0.6162 0.8814; H 0.6107 0.9249 0.5569; H 0.2904 0.9589 0.5687; H 0.4369 0.7158 0.6881; H 0.7284 0.0867 0.8457; H 0.2543 0.1090 0.8797; H 0.5412 0.7464 0.0462; H 0.4453 0.8752 0.6176"}, "gas": {"Sr(C9H10BN6)2": {"search": "The learned potential OrbMol-v2 relaxed 8 shaken starts, with any groups turned, and no other isomer tried. DFT relaxed the shape that it has in the crystal's start, and the potential's lowest. The second ended lower, by 2.9 kJ/mol.", "ligand_atoms_at_bonding_distance": "Sr has 6 N", "dipole_D": 0.01, "symmetry_within_0.3_Å": {"symmetry_number": 6, "is_chiral": true}, "lowest_modes_cm-1": "15 15 16 41 47 47 48 48 50 93 93 93", "structure_Å": "Sr 0.000 0.000 0.000; N -1.514 0.350 3.125; N 0.292 2.120 2.757; N -1.986 2.365 1.625; N 2.055 -0.546 -2.768; N -0.271 -1.547 -3.116; N 1.424 -2.742 -1.622; N -1.164 -0.640 2.253; N 1.076 1.596 1.770; N -1.789 1.872 0.368; N 1.874 0.383 -1.784; N -1.048 -0.844 -2.242; N 1.051 -2.367 -0.364; C -2.216 -1.558 4.035; C 2.360 2.849 3.152; C -3.337 3.522 0.283; C 3.510 1.090 -3.180; C -2.309 -1.477 -4.014; C 1.992 -4.425 -0.277; C -2.146 -0.181 4.200; C 1.044 2.875 3.595; C -2.912 3.355 1.595; C 3.032 -0.140 -3.614; C -1.009 -1.935 -4.185; C 1.990 -3.974 -1.590; C -1.588 -1.791 2.802; C 2.324 2.035 2.010; C -2.603 2.571 -0.441; C 2.751 1.369 -2.034; C -2.277 -0.803 -2.784; C 1.394 -3.382 0.447; B -1.230 1.853 2.877; B 1.230 -1.853 -2.877; H -2.658 -2.284 4.710; H 3.217 3.346 3.594; H -4.070 4.230 -0.089; H 4.292 1.692 -3.630; H -3.152 -1.614 -4.682; H 2.371 -5.369 0.097; H -2.499 0.459 5.002; H 0.588 3.374 4.444; H -3.199 3.868 2.508; H 3.315 -0.755 -4.463; H -0.556 -2.508 -4.988; H 2.350 -4.438 -2.504; H -1.426 -2.732 2.280; H 3.137 1.740 1.350; H -2.618 2.359 -1.508; H 2.791 2.237 -1.378; H -3.083 -0.294 -2.259; H 1.199 -3.310 1.515; H -1.639 2.470 3.835; H 1.639 -2.470 -3.835"}}}, "run_times": ["r²SCAN single point on a molecule, to choose its spin, in VASP (53 atoms): 73 s on 16 vCPUs (AMD EPYC).", "rev-vdW-DF2 relaxation of a crystal and its cell in VASP (212 atoms): 1,320 s on 32 vCPUs (AMD EPYC).", "rev-vdW-DF2 force constants of a crystal by finite differences in VASP, 10 runs (212 atoms): 1,899 to 7,242 s each on 32 vCPUs (AMD EPYC, Intel Xeon).", "phonons and free energies from the force constants, in Phonopy (212 atoms): 13 s on 4 vCPUs (AMD EPYC).", "single points on a crystal, up to r²SCAN+rVV10, in VASP (212 atoms): 1,715 s on 32 vCPUs (AMD EPYC).", "single points on a crystal, up to PBE0, in VASP (212 atoms): 9,497 s on 32 vCPUs (Intel Xeon).", "rev-vdW-DF2 single point on a molecule in its crystal's shape, in VASP, 2 runs (53 atoms): 120 to 268 s each on 16 vCPUs (AMD EPYC, Intel Xeon).", "a search of a molecule's shapes, with the learned potential OrbMol-v2 (53 atoms): 52 s on 8 vCPUs (AMD EPYC).", "rev-vdW-DF2 relaxation of a molecule in VASP, 2 runs (53 atoms): 1,706 to 2,137 s each on 16 vCPUs (AMD EPYC).", "rev-vdW-DF2 force constants of a molecule by finite differences in VASP, 2 runs (53 atoms): 3,417 to 3,429 s each on 16 vCPUs (AMD EPYC, Intel Xeon).", "single points on a molecule, up to r²SCAN+rVV10, in VASP (53 atoms): 901 s on 16 vCPUs (AMD EPYC).", "single points on a molecule, up to PBE0, in VASP (53 atoms): 752 s on 16 vCPUs (AMD EPYC)."]}